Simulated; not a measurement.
{"formula": "RbFeCl4", "space_group": "Pnma", "property": "electric field gradients and quadrupole couplings", "method": {"name": "r²SCAN+U+rVV10 (U = 2.5 eV on Fe)", "program": "dft", "known_error": "In our tests on 74 crystals, none a known magnet or with a U, 83 quadrupole couplings lay typically 10% from the measured ones, but small ones can be far off, and in four salts with nearly degenerate d orbitals Fe's Mössbauer splittings were mostly 1.6 to 3 times too large."}, "notes": ["The gradients are for atoms at rest. Vzz is the tensor's principal value of largest size. A coupling is the size of eQVzz/h, for the isotope's tabulated quadrupole moment Q (Stone, IAEA, INDC(NDS)-0833, 2021). A site's number counts its element's sites in the structure's order.", "The gradients are those of the magnetic state, whose order, uneven filling of the orbitals or slight distortion can give a site a gradient or an asymmetry that the structure's symmetry forbids. Where it makes a site's atoms differ, the largest is given. An NQR line leaves out the hyperfine field of that order, which would split it.", "The remaining notes are on the crystal's structure and ground state.", "In our tests on five chlorides and bromides, the gap in r²SCAN with a U was up to 1.5 eV too narrow.", "r²SCAN+U+rVV10 can choose the wrong magnetic order, or give one to a crystal that really has none."], "values": {"sites": {"Rb": {"Vzz_1e21_V_per_m2": -2.55, "asymmetry": 0.0, "isotope": "87Rb", "quadrupole_coupling_size_MHz": 8.22, "highest_NQR_line_MHz": 4.11}, "Fe": {"Vzz_1e21_V_per_m2": -0.79, "asymmetry": 0.13}, "Cl1": {"Vzz_1e21_V_per_m2": 9.21, "asymmetry": 0.02, "Vzz_axis": "towards a neighbouring Fe", "isotope": "35Cl", "quadrupole_coupling_size_MHz": 18.2, "highest_NQR_line_MHz": 9.1}, "Cl2": {"Vzz_1e21_V_per_m2": 9.75, "asymmetry": 0.02, "Vzz_axis": "towards a neighbouring Fe", "isotope": "35Cl", "quadrupole_coupling_size_MHz": 19.3, "highest_NQR_line_MHz": 9.64}, "Cl3": {"Vzz_1e21_V_per_m2": 9.26, "asymmetry": 0.08, "Vzz_axis": "towards a neighbouring Fe", "isotope": "35Cl", "quadrupole_coupling_size_MHz": 18.3, "highest_NQR_line_MHz": 9.16}}}, "structure": {"cell": {"a": 10.958, "b": 7.025, "c": 9.267}, "sites": [["Rb", "4c", 0.1848, 0.25, 0.1882], ["Fe", "4c", 0.0682, 0.25, 0.6886], ["Cl", "4c", 0.2364, 0.25, 0.5585], ["Cl", "4c", 0.4005, 0.25, 0.9421], ["Cl", "8d", 0.0739, -0.0021, 0.8303]], "relaxed_in": "r²SCAN+U+rVV10 (U = 2.5 eV on Fe)", "starting_structure": "a measured one from the Crystallography Open Database"}, "ground_state": {"method": "r²SCAN+U+rVV10", "program": "dft", "energy_above_hull_meV_per_atom": 0, "magnetic_order": "antiferromagnetic"}, "notes_on_the_results": {"notes": ["By Löwdin's projections, Cl1's p orbital along the axis of Vzz holds 1.75 electrons, and the two across it 1.91 each on average; Cl2's p orbital along the axis of Vzz holds 1.76 electrons, and the two across it 1.92 each on average; Cl3's p orbital along the axis of Vzz holds 1.75 electrons, and the two across it 1.92 each on average. These counts move charge from anions to cations, so they compare only between sites with like neighbours, and to about 0.03 electron. In our tests an imbalance of under 0.2 electron followed the gradient poorly.", "The remaining notes are on the crystal's structure and ground state.", "An atom of Fe has a shortest bond of 2.20 Å, against 2.04 in the starting structure."]}, "run_times": {"this_property": ["r²SCAN+U+rVV10 single point with electric field gradients (24 atoms, 60 k-points, spin-polarised): 83 s on 16 vCPUs (AMD EPYC).", "r²SCAN+U+rVV10 single point (24 atoms, 60 k-points, spin-polarised): 93 s on 16 vCPUs (AMD EPYC).", "Together these used 47 vCPU-minutes."]}}